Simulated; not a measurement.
{"formula": "AgTiO(PO4)", "space_group": "Pna2_1", "property": "electric field gradients and quadrupole couplings", "method": {"name": "r²SCAN", "program": "dft", "known_error": "In our tests on 74 crystals, 83 quadrupole couplings of various elements lay typically 10% from the measured ones, and within 25% four times in five, though small ones can be far off."}, "notes": ["The gradients are for atoms at rest. Vzz is the tensor's principal value of largest size. A coupling is the size of eQVzz/h, for the isotope's tabulated quadrupole moment Q (Stone, IAEA, INDC(NDS)-0833, 2021). A site's number counts its element's sites in the structure's order.", "The remaining notes are on the crystal's structure and ground state.", "r²SCAN puts Cu's and Ag's filled d levels too high, so such a compound's gap is typically 0.8 to 1.5 eV too narrow, and can close."], "values": {"sites": {"Ag1": {"Vzz_1e21_V_per_m2": -8.87, "asymmetry": 0.47}, "Ag2": {"Vzz_1e21_V_per_m2": 8.66, "asymmetry": 0.31}, "Ti1": {"Vzz_1e21_V_per_m2": -1.83, "asymmetry": 0.4, "Vzz_axis": "at 35° to its shortest bond (to O)", "isotope": "49Ti", "quadrupole_coupling_size_MHz": 10.9, "highest_NQR_line_MHz": 2.3}, "Ti2": {"Vzz_1e21_V_per_m2": -4.36, "asymmetry": 0.36, "Vzz_axis": "towards a neighbouring O", "isotope": "49Ti", "quadrupole_coupling_size_MHz": 26.0, "highest_NQR_line_MHz": 5.51}, "P1": {"Vzz_1e21_V_per_m2": 1.11, "asymmetry": 0.75}, "P2": {"Vzz_1e21_V_per_m2": -1.02, "asymmetry": 0.42}, "O1": {"Vzz_1e21_V_per_m2": 8.92, "asymmetry": 0.27, "isotope": "17O", "quadrupole_coupling_size_MHz": 5.52, "highest_NQR_line_MHz": 1.63}, "O2": {"Vzz_1e21_V_per_m2": 8.14, "asymmetry": 0.12, "isotope": "17O", "quadrupole_coupling_size_MHz": 5.04, "highest_NQR_line_MHz": 1.51}, "O3": {"Vzz_1e21_V_per_m2": 8.93, "asymmetry": 0.17, "isotope": "17O", "quadrupole_coupling_size_MHz": 5.53, "highest_NQR_line_MHz": 1.65}, "O4": {"Vzz_1e21_V_per_m2": 8.98, "asymmetry": 0.32, "isotope": "17O", "quadrupole_coupling_size_MHz": 5.56, "highest_NQR_line_MHz": 1.64}, "O5": {"Vzz_1e21_V_per_m2": 8.59, "asymmetry": 0.22, "isotope": "17O", "quadrupole_coupling_size_MHz": 5.32, "highest_NQR_line_MHz": 1.58}, "O6": {"Vzz_1e21_V_per_m2": 8.95, "asymmetry": 0.56, "isotope": "17O", "quadrupole_coupling_size_MHz": 5.54, "highest_NQR_line_MHz": 1.58}, "O7": {"Vzz_1e21_V_per_m2": 1.92, "asymmetry": 0.72, "isotope": "17O", "quadrupole_coupling_size_MHz": 1.19, "highest_NQR_line_MHz": 0.33}, "O8": {"Vzz_1e21_V_per_m2": 8.33, "asymmetry": 0.52, "isotope": "17O", "quadrupole_coupling_size_MHz": 5.16, "highest_NQR_line_MHz": 1.48}, "O9": {"Vzz_1e21_V_per_m2": 8.46, "asymmetry": 0.49, "isotope": "17O", "quadrupole_coupling_size_MHz": 5.24, "highest_NQR_line_MHz": 1.51}, "O10": {"Vzz_1e21_V_per_m2": 3.33, "asymmetry": 0.69, "isotope": "17O", "quadrupole_coupling_size_MHz": 2.06, "highest_NQR_line_MHz": 0.574}}}, "structure": {"cell": {"a": 12.517, "b": 6.296, "c": 10.52}, "sites": [["Ag", "4a", 0.1117, 0.2478, 0], ["Ag", "4a", 0.1575, 0.8189, 0.3162], ["Ti", "4a", 0.1297, 0.5376, 0.6023], ["Ti", "4a", 0.2184, 0.7955, 0.8734], ["P", "4a", 0.026, 0.3469, 0.3313], ["P", "4a", 0.1834, 0.0436, 0.6046], ["O", "4a", 0.0106, 0.4181, 0.1923], ["O", "4a", 0.0332, 0.5414, 0.4202], ["O", "4a", 0.0659, 0.802, 0.8738], ["O", "4a", 0.1078, 0.2337, 0.6077], ["O", "4a", 0.1215, 0.8469, 0.5615], ["O", "4a", 0.1291, 0.2154, 0.3395], ["O", "4a", 0.2021, 0.5621, 0.7432], ["O", "4a", 0.2233, 0.5802, 0.0106], ["O", "4a", 0.2322, 0.0122, 0.7375], ["O", "4a", 0.2487, 0.0056, 0.9886]], "relaxed_in": "r²SCAN", "starting_structure": "a calculated one from the Materials Project"}, "ground_state": {"method": "r²SCAN", "program": "dft", "energy_above_hull_meV_per_atom": 17, "magnetic_order": "none"}, "run_times": {"this_property": ["r²SCAN single point with electric field gradients (64 atoms, 54 k-points): 45 s on 16 vCPUs (AMD EPYC)."]}}